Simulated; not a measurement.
{"formula": "NiCl2", "space_group": "R-3m", "property": "the electronic and static permittivities, Born charges and optical vibrations at Γ", "method": {"name": "the dielectric response, starting from the crystal as relaxed in revPBE+D3", "program": "our DFT code", "run_in": "revPBE+D3", "as_run": ["Our DFT code calculated the response to a field and the vibrations at Γ by perturbation theory in revPBE+D3, for the relaxed crystal, in its magnetic order."], "by_quantity": ["birefringence: revPBE+D3, of the electrons alone, at long wavelengths; in size", "refractive index: revPBE+D3, of the electrons alone, at long wavelengths"], "in_general": "Perturbation theory gives the electronic permittivity and, except in most magnets, the Born charges. Where it can't take the ground state's functional, another stands in. Harmonic vibrations give the ions' part. Against measurements, r²SCAN's electronic permittivity was typically 5% off (HSE06's 2%), at worst 31% high or 66% low, and the top frequency 3%. Across 120 crystals, r²SCAN's static permittivity was typically 4% off below 20, and 21% above. Our DFT code gives the electrons' response and force constants. A repeat uses VASP. Our own scripts take slopes where runs give only forces or Berry phases, impose symmetry and sum rules, find the modes, and apply Gonze and Lee's formulas.", "caveats": ["In our tests r²SCAN's ε∞ was 7% above measurement in GaAs, but 29% in Cu₂O, whose band edge has d states."]}, "notes": ["Our DFT code calculated the response to a field and the vibrations at Γ by perturbation theory in revPBE+D3, for the relaxed crystal, in its magnetic order."], "caution": "Some of these results are doubtful; see the notes after them.", "structure": {"cell": {"a": 3.449, "c": 16.798}, "sites": [["Ni", "3a", 0, 0, 0], ["Cl", "6c", 0, 0, 0.2548]], "relaxed_in": "revPBE+D3", "starting_structure": "a measured one from the Crystallography Open Database"}, "values": {"electronic_permittivity": 5.24, "static_permittivity": 6.9, "refractive_index": 2.289, "birefringence": 0.385, "lowest_optical_vibration_at_Γ_in_cm⁻¹": 170, "highest_vibration_at_Γ_without_the_longitudinal_shift_in_cm⁻¹": 267, "highest_vibration_at_Γ_with_the_longitudinal_shift_in_cm⁻¹": 267}, "notes_on_the_results": {"notes": ["Electronic permittivity ε∞, with the ions held: 5.81 in the plane of a and b and 4.10 along c, with a mean of 5.24. Well below the gap and above the vibrations, the mean gives a refractive index of 2.289, and the birefringence is 0.385, with the lower index for a field along c. In revPBE+D3, whose gaps are usually too narrow, the least direct gap is only 1.47 eV, so the index and the figures that follow from it may be too large. In our tests r²SCAN's ε∞ was 7% above measurement in GaAs, but 29% in Cu₂O, whose band edge has d states.", "Born charges in e, as means over directions: Ni +1.69 (principal values +0.91, +2.07 and +2.07), Cl −0.84 (principal values −1.04, −1.04 and −0.46).", "Static permittivity, with the ions free and the cell held: 8.19 in the plane of a and b and 4.44 along c, with a mean of 6.94. Of the 1.70 that the ions add to the mean, 1.59 comes from the vibration at 219 cm⁻¹ (kinetic energy 55% Ni and 45% Cl). The polar vibrations' mean frequency, weighted by what each adds and taken over inverse squares, is 221 cm⁻¹.", "Optical vibrations at Γ, without the longitudinal shift, in cm⁻¹: 170 (×2), 219* (×2), 257*, 267. Those marked * are infrared-active. The lowest one's kinetic energy is 100% Cl, and the highest one's 100% Cl. With the field that a long polar wave brings, the highest frequency in any direction is 267 cm⁻¹, and that vibration's kinetic energy is 55% Ni and 45% Cl."], "on_the_method": {"caveats": ["In revPBE+D3, whose gaps are usually too narrow, the least direct gap is only 1.47 eV, so the index and the figures that follow from it may be too large.", "D3's coefficients change steeply with this crystal's size, which may have given it a false cell, energy, modulus or magnetic order."]}}, "run_times": {"this_calculation": ["Our DFT code, revPBE+D3 DFPT Γ-point phonons, permittivity and Born charges with their ground state (6 atoms, 196 k-points, 448-point k-mesh for the field's response in a reduced basis, spin-polarised): 2.1 min on 16 vCPUs (AMD EPYC)."]}}